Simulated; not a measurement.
{"property": "binding energies and charge levels of a defect pair", "host": "monoclinic ZrO₂", "formula": "ZrO2", "space_group": "P2_1/c", "defect": "Nb on a site of Zr next to Y on a site of Zr", "symbol": "Nb_Zr–Y_Zr", "method": "The defects' values and the gaps are calculated by DFT, and not measured. The main ones are the hybrid HSE06's, with PBE0's and r²SCAN's beside them where those were obtained. The program is the DFT code, a plane-wave PAW code, at 420 eV, with one mean-value k-point in each supercell. In every functional the cell is held at r²SCAN's lattice, and the host's sites and the distances between them are r²SCAN's. At each charge r²SCAN relaxed many starts in the small cell (sites, bonds made or broken, spins and random moves), and the best of those in the main cell. HSE06 then relaxed the best few at the charges that might be stable, with further starts where a carrier might settle on one atom. PBE0, whose gap is wider, relaxed HSE06's lowest states again. Charged cells have Kumagai and Oba's correction (Phys. Rev. B 89, 195205), by our own code, with the static permittivity. Band edges are the perfect crystal's in the same functional, a hybrid's from a coarse mesh plus r²SCAN's change to a fine one, and they aren't shifted to the measured gap. As a check of the size, r²SCAN's lowest structures were relaxed again in the large cell. There is no spin–orbit coupling, dispersion term or vibrational energy. Each run's spin is collinear and fixed. Open shells with no net spin were tried only on dangling bonds in a covalent crystal, or where some moments had turned over by themselves. Holes on separate anions were mostly tried only with parallel spins, so their net spin is undecided.", "known_error": "Against 60 measured levels of pairs, most of them in Si and none a deep one in an oxide, this method's HSE06 missed by 0.09 eV on average and by at most 0.42, so close levels or spins may be in the wrong order, and 14 of the 60 came out metastable or at or beyond a band's edge. Against 18 measured binding energies HSE06 missed by 0.21 eV on average and by at most 0.74, nearly always binding too strongly. Other functionals' values weren't checked against measurements. Levels in wide-gap oxides and nitrides are probably less sure, since they move with the share of exact exchange. The large cell moved about 95% of r²SCAN's levels and bindings by 0.09 eV or less, though it tends to move a layered host's further. Searching 61 defects again, with three times the random moves, found a lower state in HSE06 for 5 of them, by 0.2 to 0.5 eV, and at 7 of 183 stable charges.", "definitions": "The two parts are nearest neighbours of their kinds of site, and an interstitial lies beside its partner or on an atom beside it. A binding energy is the separate parts' energy less the pair's, so it's positive where they attract. At a fixed charge the parts share it in the cheapest way that their counted states allow, which may leave a hole (h⁺) or an electron (e⁻) to the crystal. At a given Fermi level each has its own stable charge, and electrons come and go at that level. A neutral defect is the lowest of its neutral state and its charged ones with their carriers given to the crystal, at the band's edge or self-trapped. Each charge has the lowest sites, shape and spin that were found for it, so a level may join states on unlike sites. Levels are thermodynamic. Stable charges, structures and unlabelled values are HSE06's. A level at or just beyond an edge is of a localised state, and may lie inside the real gap, above all where HSE06's is too narrow. Another functional's values are for the same charges, from its own valence band, and may lie outside its own gap. They're left out where no such state was obtained in it, or its lowest isn't counted. A state isn't counted if a carrier has over 30% of its weight spread on the far half of the atoms, so shallow, hydrogen-like levels are missing, and such a donor or acceptor shows as charged across the gap. Nor is one in which the host breaks down at an extreme charge, by joining its anions with more holes than the parts bring or by further atoms leaving their sites, though most that have a milder charge's shape do count, as do most pairs with v_O at +2. Such states weren't searched in full. A state's energy is its cell's less the perfect cell's, with its electrons exchanged at the valence band's top and no reservoir for its atoms. Its nearest atoms are in Å from its middle. An atom's moment is the spin in its share of the cell, which can be a neighbour's dangling bond's. A small v is a vacancy.", "notes_with_values_in_HSE06_unless_they_name_another_method": ["Some of these results are doubtful; see the notes after them."], "band_gap_eV": {"HSE06": 5.21, "PBE0": 5.97, "r2SCAN": 4.16}, "binding_energies": {"at_fixed_charge": [{"reaction": "Nb_Zr(+1) + Y_Zr(0) → Nb_Zr–Y_Zr(+1)", "binding_eV": {"HSE06": 0.14, "PBE0": 0.14}}, {"reaction": "Nb_Zr(+1) + Y_Zr(-1) → Nb_Zr–Y_Zr(0)", "binding_eV": {"HSE06": 0.29, "PBE0": 0.29, "r2SCAN": 0.28, "r2SCAN_in_the_large_cell": 0.28}}, {"reaction": "Nb_Zr(0) + Y_Zr(-1) → Nb_Zr–Y_Zr(-1)", "binding_eV": {"HSE06": 0.07, "PBE0": 0.07, "r2SCAN": 0.08, "r2SCAN_in_the_large_cell": 0.08}}, {"reaction": "Nb_Zr(-1) + Y_Zr(-1) → Nb_Zr–Y_Zr(-2)", "binding_eV": {"HSE06": -0.12, "PBE0": -0.13, "r2SCAN": -0.1, "r2SCAN_in_the_large_cell": -0.11}}], "by_fermi_level_in_HSE06": [{"fermi_level": "the host's own trapped hole's", "reaction": "Nb_Zr(+1) + Y_Zr(+1) + e⁻ → Nb_Zr–Y_Zr(+1)", "doubt": "Undecided, since in HSE06 it would move by -1.6 eV with the rearranged states that aren't counted.", "binding_eV": {"HSE06": 0.01}}, {"fermi_level": "mid-gap", "reaction": "Nb_Zr(+1) + Y_Zr(-1) → Nb_Zr–Y_Zr(0)", "binding_eV": {"HSE06": 0.29}}, {"fermi_level": "the conduction band's bottom", "reaction": "Nb_Zr(-1) + Y_Zr(-1) → Nb_Zr–Y_Zr(-2)", "binding_eV": {"HSE06": -0.12}}], "between_neutral_defects_in_HSE06": {"binding_eV": {"HSE06": 3.6}, "with_their_carriers_in_the_crystal": []}, "further_apart_in_r2SCAN": {"charge": 0, "about": "Some pairings beyond nearest neighbours, on the nearest pair's kinds of site, each relaxed once at its spin, with no search. A negative energy means that it's bound more strongly.", "pairings": [{"sites_apart_Å": 4.56, "energy_above_the_nearest_pair_eV": {"r2SCAN": 0.15}}]}}, "stable_charges_in_HSE06": [1, 0, -1, -2], "charge_transition_levels": [{"transition": "(+1/0)", "above_valence_band_eV": {"HSE06": 0.33, "PBE0": 0.71}, "below_conduction_band_in_HSE06_eV": 4.88}, {"transition": "(0/-1)", "above_valence_band_eV": {"HSE06": 4.02, "PBE0": 4.4, "r2SCAN": 3.43, "r2SCAN_in_the_large_cell": 3.43}, "below_conduction_band_in_HSE06_eV": 1.19}, {"transition": "(-1/-2)", "above_valence_band_eV": {"HSE06": 4.62, "PBE0": 5.02, "r2SCAN": 3.9, "r2SCAN_in_the_large_cell": 3.91}, "below_conduction_band_in_HSE06_eV": 0.58}], "parts_alone": {"Nb_Zr": {"stable_charges_in_HSE06": [1, 0, -1], "charge_transition_levels": [{"transition": "(+1/0)", "above_valence_band_eV": {"HSE06": 3.79, "PBE0": 4.17, "r2SCAN": 3.23, "r2SCAN_in_the_large_cell": 3.22}, "below_conduction_band_in_HSE06_eV": 1.42}, {"transition": "(0/-1)", "above_valence_band_eV": {"HSE06": 4.43, "PBE0": 4.82, "r2SCAN": 3.72, "r2SCAN_in_the_large_cell": 3.72}, "below_conduction_band_in_HSE06_eV": 0.77}]}, "Y_Zr": {"stable_charges_in_HSE06": [1, 0, -1], "charge_transition_levels": [{"transition": "(+1/0)", "above_valence_band_eV": {"HSE06": 0.31, "PBE0": 0.68}, "below_conduction_band_in_HSE06_eV": 4.9}, {"transition": "(0/-1)", "above_valence_band_eV": {"HSE06": 0.48, "PBE0": 0.86}, "below_conduction_band_in_HSE06_eV": 4.73}]}}, "states": [{"method": "HSE06", "charge": 1, "stable_for_fermi_levels_eV": [0.0, 0.33], "net_spin_μB": 1, "structure": "One Nb lies on a 7-fold site of Zr, with 7 O at 1.89 to 2.28 Å. One Y lies on a 7-fold site of Zr, with 7 O at 2.18 to 2.36 Å. Those two atoms are 3.99 Å apart. Its largest moments, in μB, are 0.83 on O.", "energy_eV": {"HSE06": -30.955}, "of_which_Kumagai_Oba_correction_eV": 0.066, "nearest_atoms": ["Nb 1.44 -1.36 -0.19", "Y -1.44 1.36 0.19", "O -0.11 -0.32 -0.45", "O 0.32 -2.78 0.48", "O 0.75 -1.98 -2.05", "O 2.98 -2.41 -1.13", "O 2.10 0.10 1.15", "O 0.39 2.46 0.62", "O 2.56 -2.35 1.43", "O -2.20 2.87 -1.25", "O 2.55 0.21 -1.41", "O -3.02 0.11 1.31", "O -2.56 0.20 -1.46", "O -2.60 2.89 1.49", "O -0.57 0.55 2.24"], "next_state_found": {"method": "HSE06", "higher_by_eV": {"HSE06": 0.12}, "net_spin_μB": 1, "structure": "One Nb lies on a 7-fold site of Zr, with 7 O at 1.89 to 2.29 Å. One Y lies on a 7-fold site of Zr, with 7 O at 2.24 to 2.33 Å. Those two atoms are 3.99 Å apart. Its largest moments, in μB, are 0.56 on O and 0.39 on O."}}, {"method": "HSE06", "charge": 0, "stable_for_fermi_levels_eV": [0.33, 4.02], "net_spin_μB": 0, "structure": "One Nb lies on a 7-fold site of Zr, with 7 O at 1.88 to 2.29 Å. One Y lies on a 7-fold site of Zr, with 7 O at 2.16 to 2.34 Å. Those two atoms are 3.97 Å apart.", "energy_eV": {"HSE06": -30.626}, "of_which_Kumagai_Oba_correction_eV": 0, "nearest_atoms": ["Nb 1.44 -1.35 -0.22", "Y -1.44 1.35 0.22", "O -0.10 -0.31 -0.52", "O 0.33 -2.76 0.47", "O 2.97 -2.39 -1.14", "O 2.12 0.09 1.11", "O 0.75 -1.97 -2.08", "O 0.38 2.46 0.57", "O 2.57 -2.35 1.42", "O -2.19 2.88 -1.26", "O -0.64 0.61 2.20", "O 2.56 0.23 -1.44", "O -3.08 0.14 1.26", "O -2.56 0.21 -1.48", "O -2.62 2.93 1.47"], "next_state_found": {"method": "HSE06", "higher_by_eV": {"HSE06": 0.03}, "net_spin_μB": 0, "structure": "One Nb lies on a 7-fold site of Zr, with 7 O at 1.91 to 2.31 Å. One Y lies on a 7-fold site of Zr, with 7 O at 2.17 to 2.36 Å. Those two atoms are 3.34 Å apart."}}, {"method": "HSE06", "charge": -1, "stable_for_fermi_levels_eV": [4.02, 4.62], "net_spin_μB": 1, "structure": "One Nb lies on a 7-fold site of Zr, with 7 O at 2.01 to 2.28 Å. One Y lies on a 7-fold site of Zr, with 7 O at 2.18 to 2.37 Å. Those two atoms are 3.33 Å apart. Its largest moments, in μB, are 0.75 on Nb.", "energy_eV": {"HSE06": -26.61}, "of_which_Kumagai_Oba_correction_eV": 0.085, "nearest_atoms": ["Nb -1.24 0.22 -1.09", "Y 1.24 -0.22 1.09", "O -0.64 0.84 0.72", "O -0.05 1.67 -1.84", "O 0.41 -0.95 -0.91", "O -1.88 -1.29 -2.51", "O 0.03 -1.85 1.87", "O -2.88 1.32 -0.13", "O -2.35 1.22 -2.73", "O 1.99 1.31 2.57", "O 2.87 -1.42 0.05", "O -2.34 -1.37 0.12", "O 2.42 1.38 -0.16", "O 2.43 -1.34 2.80"], "next_state_found": {"method": "HSE06", "higher_by_eV": {"HSE06": 0.03}, "net_spin_μB": 1, "structure": "One Nb lies on a 7-fold site of Zr, with 7 O at 1.92 to 2.30 Å. One Y lies on a 7-fold site of Zr, with 7 O at 2.17 to 2.35 Å. Those two atoms are 3.96 Å apart. Its largest moments, in μB, are 0.76 on Nb."}}, {"method": "HSE06", "charge": -2, "stable_for_fermi_levels_eV": [4.62, 5.21], "net_spin_μB": 2, "structure": "One Y lies on a 7-fold site of Zr, with 7 O at 2.17 to 2.38 Å. One Nb lies on a 7-fold site of Zr, with 7 O at 2.08 to 2.27 Å. Those two atoms are 3.35 Å apart. Its largest moments, in μB, are 1.43 on Nb.", "energy_eV": {"HSE06": -21.987}, "of_which_Kumagai_Oba_correction_eV": 0.322, "nearest_atoms": ["Y 1.26 -0.20 1.08", "Nb -1.26 0.20 -1.08", "O -0.56 0.94 0.74", "O 0.47 -0.96 -0.90", "O 0.02 1.74 -1.86", "O 0.05 -1.83 1.88", "O -1.88 -1.34 -2.57", "O -2.92 1.35 -0.07", "O -2.37 1.26 -2.75", "O 2.02 1.33 2.58", "O -2.33 -1.40 0.13", "O 2.93 -1.40 0.06", "O 2.46 1.39 -0.16", "O 2.46 -1.33 2.80"], "next_state_found": {"method": "HSE06", "higher_by_eV": {"HSE06": 0.04}, "net_spin_μB": 2, "structure": "One Nb lies on a 7-fold site of Zr, with 7 O at 2.11 to 2.28 Å. One Y lies on a 7-fold site of Zr, with 7 O at 2.18 to 2.34 Å. Those two atoms are 3.56 Å apart. Its largest moments, in μB, are 1.45 on Nb."}}, {"method": "HSE06", "charge": -4, "stable_for_fermi_levels_eV": null, "net_spin_μB": 0, "structure": "One Nb lies on a 7-fold site of Zr, with 7 O at 2.05 to 2.59 Å and 1 Zr at 2.75 Å. One Y lies on a 7-fold site of Zr, with 7 O at 2.16 to 2.43 Å. Those two atoms are 3.46 Å apart.", "energy_eV": {"HSE06": -10.519}, "of_which_Kumagai_Oba_correction_eV": 1.208}], "search": {"charges_tried": [-4, -3, -2, -1, 0, 1, 2, 3], "r2SCAN_relaxations_in_the_small_cell": 359, "r2SCAN_relaxations_in_the_main_cell": 29, "HSE06_relaxations": 21}, "host_crystal": {"lattice": "relaxed in r²SCAN", "primitive_cell_Å": ["5.1540 0.0000 -0.0098", "0.0000 5.2256 0.0000", "-0.8618 0.0000 5.2606"], "atoms_Å": ["Zr 0.9036 0.2201 1.5249", "Zr 3.3885 5.0055 3.7259", "Zr 3.8195 2.8328 1.0956", "Zr 0.4727 2.3927 4.1552", "O -0.1904 3.8812 2.7459", "O 4.4826 1.3444 2.5049", "O 4.0516 1.2684 5.1352", "O 0.2405 3.9572 0.1156", "O 1.6574 0.8734 3.4432", "O 2.6348 4.3522 1.8076", "O 2.2039 3.4861 4.4379", "O 2.0883 1.7394 0.8129"], "static_permittivity_in_r2SCAN_xx_yy_zz": [22.5, 21.0, 16.8], "supercells": {"small": {"atoms": 72, "nearest_image_Å": 9.6}, "main": {"atoms": 144, "nearest_image_Å": 12.5, "matrix": [[-1, -2, -1], [1, -2, 1], [-2, 1, 1]], "k_point": [0.23, -0.23, 0.208]}, "large": {"atoms": 288, "nearest_image_Å": 16}}}, "notes_on_the_results": {"notes_with_values_in_HSE06_unless_they_name_another_method": ["Nb_Zr(+3) has a state in which atoms of the host have joined or left their sites to take the further holes, which isn't counted. It would lie under the less positive charges for a Fermi level below 0.44 eV.", "Y_Zr(+1) has a state in which atoms of the host have joined or left their sites to take the further holes, which isn't counted. It would lie under the less positive charges for a Fermi level below 0.91 eV. The state that is given lies 1.03 eV above it.", "Y_Zr(+2) has a state in which atoms of the host have joined or left their sites to take the further holes, which isn't counted. It would lie under the less positive charges for a Fermi level below 0.67 eV.", "In HSE06 the host traps a hole by itself, 0.17 eV from the band's edge, so a further one that a defect holds no more than 0.05 eV deeper isn't counted."]}, "run_times": ["search of many r²SCAN relaxations, four at a time, in the small cell, 11 runs (72 atoms): 387 to 1,631 s each on 16 vCPUs (AMD EPYC).", "r²SCAN relaxation, in the main cell, 31 runs: 39 to 232 s each on 8 vCPUs (AMD EPYC).", "HSE06 band edges, in the primitive cell (12 atoms): 15 s on 32 vCPUs (AMD EPYC).", "r²SCAN band edges, in the primitive cell, 2 runs (12 atoms): 4 to 33 s each on 32 vCPUs (AMD EPYC).", "HSE06 relaxation, in the main cell, 22 runs: 6 to 35 s each on one H100.", "r²SCAN relaxation, in the large cell, 4 runs: 4 to 10 s each on one H100.", "PBE0 relaxation, in the main cell, 6 runs: 5 to 14 s each on one H100.", "PBE0 band edges, in the primitive cell (12 atoms): 13 s on 32 vCPUs (AMD EPYC)."]}